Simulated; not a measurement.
{"material": "amorphous SiO₂/largely crystalline HfO₂ with an oxide layer of 50% La and 50% Li", "family": "dipole layers between amorphous silica and largely crystalline hafnia", "design": {"dopant": "La", "codopant": "Li", "share": 50}, "added_cations_1e14_per_cm2": {"La": 3.63, "Li": 3.63}, "method": "Learned potentials made this structure. NEP89 quenched the two films, and PET-MAD relaxed them, and then, with every mass set to 25 u, melted the middle of the stack at 5000 K, held it at 3200 K for 4.5 ps, cooled it to 1400 K in 9 ps and then to 100 K, and relaxed it. r²SCAN at 500 eV (PAW, Γ point, dipole correction) then relaxed it for up to 12 steps, towards 0.12 eV/Å. Atoms tagged 0 stayed where the potentials put them, and those tagged 2 moved as one body. The undoped stacks' and crystalline oxides' values were calculated beforehand in the DFT code, with the same PAW files. A threshold shift is the vacuum step of a blank, which is the same stack with a layer of HfO₂, less this stack's.", "check_against_measurements": "This method missed its check: for six elements, differences between mean shifts were 0.32 V off, where 0.25 was allowed and predicting no change gives 0.44. That supports a large change's direction, and not its size. The other quantities are unchecked. No measured shift was compared for Li.", "limits": "There is no silicon channel, gate metal or fixed charge, and the layer was put at the interface by hand. The potentials have no explicit long-range electrostatics. PET-MAD's energies favour large dipoles more than r²SCAN's do, so it probably exaggerates differences between layers. The slab's free faces can set its gap. The melt's height is fixed by an assumed volume for each oxide, which the added thickness mostly repeats.", "note": "This is one small glass. Its step scatters from glass to glass by 0.6 to 1.2 V, depending on the layer, so only the mean of many is a prediction. A state's shares are as the DFT code divides it among the atoms, and another division would give other shares.", "zero_of_the_shifts": "The blank only adds HfO₂ to HfO₂, which should shift nothing, yet its vacuum step lies 0.26 ± 0.05 V from that of the stack with no layer, for an unknown cause. So the zero of these shifts is unsure by about that much, and those from the blank were mostly more negative than the measured ones.", "threshold_shift_of_all_cells_V": {"mean": -0.989, "standard_error": 0.079, "cells": 128, "mean_from_the_stack_with_no_layer": -0.724}, "r2SCAN": {"vacuum_step_hafnia_less_silica_eV": 0.98, "slab_gap_eV": 3.217, "highest_filled_state_shares": {"O": 0.95, "Si": 0.0, "Hf": 0.05, "La": 0.0, "Li": 0.0}, "lowest_empty_state_shares": {"O": 0.68, "Si": 0.23, "Hf": 0.0, "La": 0.05, "Li": 0.03}, "threshold_shift_V": -2.605, "largest_force_left_eV_per_angstrom": 0.088, "dopants": {"La": {"effective_coordination_number": 5.3, "oxygen_bond_angstrom": 2.453, "share_of_its_oxygens_on_Si": 0.58, "share_of_its_oxygens_on_Hf": 0.68}, "Li": {"effective_coordination_number": 3.12, "oxygen_bond_angstrom": 1.98, "share_of_its_oxygens_on_Si": 0.85, "share_of_its_oxygens_on_Hf": 0.38}}, "Si_O_Si_bridges": 41, "oxygens_on_one_Si": 15, "O_O_bonds": 0}, "structure_from_the_learned_potentials": {"cell_angstrom": [10.5, 10.5, 29.0], "elements": "O Si O O O O O O O O O O O Si Si Si O O Si Si O O O O Si Si O Si Si O Si O Si O O O O Si O Si Si O O O Si O O O O O Si O O O O O O O Si O Si O Si O O Si Si Si Si O O O O Hf O O O Hf O O O Hf O O Hf O O Hf Hf O O Hf O O O O Hf O O O O Hf Hf O Hf O Hf Hf O Hf O O O Hf O O Hf O O Hf O O O Hf Hf O Hf O O O O Hf Hf O O Hf O O O O O Hf O O La O Li O La O Li O Li La O O La O O Li", "tags": "1001100011101111001100100000111001101100011111010110100111100001110011001211212221112211222111111221212222212112122211212211211122122112211122211111111111111111", "positions_angstrom": [[10.161, 7.66, 12.343], [8.002, 7.991, 6.291], [7.133, 3.147, 7.662], [7.965, 6.492, 9.649], [1.098, 6.38, 10.626], [8.863, 3.274, 5.755], [6.727, 7.056, 5.905], [1.797, 2.548, 8.741], [2.019, 6.762, 13.039], [5.68, 2.192, 17.058], [3.496, 6.511, 15.343], [3.029, 1.208, 6.827], [9.674, 10.323, 12.323], [7.59, 8.423, 14.476], [9.834, 3.703, 11.881], [7.101, 5.651, 16.001], [7.755, 9.486, 5.63], [6.931, 1.698, 5.406], [4.726, 4.885, 11.763], [2.052, 7.041, 15.98], [6.109, 5.636, 8.038], [7.339, 0.576, 7.766], [10.423, 3.619, 10.367], [2.779, 5.827, 8.643], [5.842, 5.8, 6.45], [6.678, 1.872, 8.533], [9.803, 2.257, 8.21], [6.895, 0.259, 6.207], [4.432, 8.877, 9.79], [0.815, 6.025, 15.909], [0.711, 6.428, 12.213], [10.271, 7.116, 8.423], [10.006, 3.238, 6.892], [5.736, 8.271, 18.58], [5.65, 5.857, 10.707], [5.298, 10.439, 6.209], [4.83, 6.034, 12.998], [6.949, 2.68, 11.43], [10.113, 4.796, 7.338], [2.876, 5.554, 7.043], [8.895, 7.682, 9.081], [7.268, 1.897, 10.003], [8.2, 3.635, 11.855], [4.607, 9.826, 11.063], [9.157, 8.818, 11.944], [10.321, 2.355, 12.661], [8.03, 8.326, 7.876], [3.29, 5.064, 10.994], [1.516, 6.285, 6.458], [4.043, 3.735, 12.978], [0.399, 0.921, 12.102], [4.183, 9.732, 8.375], [7.802, 8.585, 12.803], [0.881, 2.665, 6.243], [4.234, 6.1, 6.32], [8.921, 8.814, 10.272], [6.575, 1.522, 12.445], [3.337, 7.751, 10.262], [2.636, 6.264, 10.159], [3.01, 3.944, 6.85], [10.464, 6.344, 6.999], [6.355, 4.455, 5.635], [4.367, 0.51, 7.413], [10.386, 5.047, 12.577], [0.48, 1.072, 10.451], [6.338, 6.457, 9.444], [2.219, 2.569, 7.162], [7.271, 3.165, 6.05], [0.358, 2.352, 9.465], [5.827, 8.056, 9.365], [9.401, 7.14, 5.993], [5.075, 1.674, 8.315], [9.006, 7.344, 17.821], [9.223, 10.107, 23.167], [1.792, 0.56, 12.794], [8.824, 2.139, 17.648], [5.723, 8.644, 21.773], [9.296, 6.207, 19.419], [2.223, 0.867, 21.587], [2.224, 3.392, 21.775], [7.474, 0.901, 23.542], [7.732, 8.834, 18.422], [2.264, 1.719, 17.596], [6.107, 9.054, 14.671], [7.472, 7.525, 22.063], [3.972, 6.152, 23.534], [2.588, 4.47, 18.343], [3.934, 3.054, 17.897], [2.224, 10.109, 23.168], [3.974, 8.96, 23.594], [9.221, 0.861, 21.584], [7.194, 3.321, 18.221], [7.535, 2.278, 19.88], [7.825, 10.01, 19.908], [4.281, 0.736, 14.346], [7.532, 7.321, 19.975], [8.991, 0.526, 16.248], [3.974, 0.901, 23.538], [2.224, 8.642, 21.776], [9.58, 10.13, 17.977], [5.724, 6.118, 21.581], [2.032, 6.058, 19.394], [3.973, 2.276, 22.067], [9.223, 3.387, 21.778], [5.723, 4.861, 23.163], [7.47, 3.711, 23.593], [3.972, 7.528, 22.065], [5.751, 0.446, 15.822], [7.472, 8.959, 23.59], [4.219, 4.738, 14.681], [3.779, 2.142, 19.781], [0.474, 3.708, 23.593], [0.143, 1.463, 15.633], [5.724, 10.11, 23.167], [9.225, 8.638, 21.775], [0.47, 6.149, 23.543], [9.045, 0.975, 19.464], [2.411, 7.243, 17.607], [9.227, 6.111, 21.582], [2.208, 0.997, 19.49], [2.218, 6.116, 21.584], [3.974, 3.711, 23.593], [0.509, 7.274, 19.966], [3.868, 8.612, 18.146], [0.473, 7.522, 22.068], [3.285, 3.535, 15.925], [5.919, 6.204, 19.271], [7.113, 10.163, 17.047], [0.474, 8.958, 23.594], [7.473, 6.152, 23.534], [8.14, 4.484, 16.503], [2.223, 4.86, 23.166], [7.472, 2.274, 22.068], [0.202, 4.934, 18.829], [3.918, 6.91, 19.731], [0.474, 2.273, 22.067], [5.723, 3.394, 21.772], [8.845, 9.228, 15.123], [7.694, 4.947, 19.26], [0.41, 1.815, 19.888], [5.726, 0.868, 21.586], [9.223, 4.859, 23.167], [0.471, 0.899, 23.538], [6.244, 6.255, 17.202], [4.147, 1.434, 12.228], [4.149, 9.999, 16.757], [7.851, 0.578, 13.345], [6.148, 4.688, 15.05], [3.847, 8.045, 13.446], [5.344, 4.261, 18.714], [7.202, 9.595, 9.187], [2.741, 9.65, 19.276], [9.696, 7.243, 16.077], [2.176, 0.415, 15.478], [1.98, 8.539, 15.322], [7.75, 6.865, 15.051], [0.615, 3.715, 16.949], [5.583, 3.508, 11.16], [7.5, 1.31, 15.052], [7.398, 3.182, 15.072]]}, "structure_after_r2SCAN": {"cell_angstrom": [10.5, 10.5, 29.0], "elements": "O Si O O O O O O O O O O O Si Si Si O O Si Si O O O O Si Si O Si Si O Si O Si O O O O Si O Si Si O O O Si O O O O O Si O O O O O O O Si O Si O Si O O Si Si Si Si O O O O Hf O O O Hf O O O Hf O O Hf O O Hf Hf O O Hf O O O O Hf O O O O Hf Hf O Hf O Hf Hf O Hf O O O Hf O O Hf O O Hf O O O Hf Hf O Hf O O O O Hf Hf O O Hf O O O O O Hf O O La O Li O La O Li O Li La O O La O O Li", "tags": "1001100011101111001100100000111001101100011111010110100111100001110011001211212221112211222111111221212222212112122211212211211122122112211122211111111111111111", "positions_angstrom": [[10.338, 7.756, 12.352], [8.002, 7.991, 6.291], [7.133, 3.147, 7.662], [7.974, 6.479, 9.632], [1.126, 6.408, 10.611], [8.863, 3.274, 5.755], [6.727, 7.056, 5.905], [1.797, 2.548, 8.741], [2.101, 6.632, 13.029], [5.654, 1.845, 16.997], [3.454, 6.195, 15.421], [3.029, 1.208, 6.827], [9.59, 10.334, 12.327], [7.646, 8.086, 14.435], [9.812, 3.746, 11.838], [7.126, 5.344, 15.953], [7.755, 9.486, 5.63], [6.931, 1.698, 5.406], [4.723, 4.837, 11.746], [1.995, 6.75, 16.006], [6.109, 5.636, 8.038], [7.339, 0.576, 7.766], [10.454, 3.644, 10.345], [2.779, 5.827, 8.643], [5.842, 5.8, 6.45], [6.678, 1.872, 8.533], [9.803, 2.257, 8.21], [6.895, 0.259, 6.207], [4.476, 8.875, 9.764], [0.767, 5.734, 15.872], [0.772, 6.428, 12.208], [10.271, 7.116, 8.423], [10.006, 3.238, 6.892], [5.712, 7.963, 18.581], [5.644, 5.895, 10.727], [5.298, 10.439, 6.209], [4.893, 5.852, 13.061], [6.936, 2.714, 11.403], [10.113, 4.796, 7.338], [2.876, 5.554, 7.043], [8.895, 7.682, 9.081], [7.256, 1.857, 10.008], [8.187, 3.696, 11.74], [4.742, 9.867, 10.976], [9.2, 8.779, 11.958], [10.256, 2.385, 12.626], [8.03, 8.326, 7.876], [3.306, 5.083, 10.974], [1.516, 6.285, 6.458], [3.99, 3.596, 12.866], [0.327, 0.937, 12.104], [4.183, 9.732, 8.375], [7.858, 8.382, 12.774], [0.881, 2.665, 6.243], [4.234, 6.1, 6.32], [8.943, 8.792, 10.285], [6.582, 1.619, 12.492], [3.355, 7.785, 10.217], [2.663, 6.293, 10.156], [3.01, 3.944, 6.85], [10.464, 6.344, 6.999], [6.355, 4.455, 5.635], [4.367, 0.51, 7.413], [10.346, 5.099, 12.525], [0.418, 1.072, 10.448], [6.344, 6.451, 9.452], [2.219, 2.569, 7.162], [7.271, 3.165, 6.05], [0.354, 2.356, 9.466], [5.855, 8.048, 9.327], [9.401, 7.14, 5.993], [5.075, 1.674, 8.315], [9.034, 7.01, 17.786], [9.212, 9.788, 23.114], [1.724, 0.559, 12.771], [8.789, 1.811, 17.585], [5.712, 8.324, 21.721], [9.284, 5.878, 19.386], [2.212, 0.547, 21.534], [2.213, 3.072, 21.722], [7.463, 0.581, 23.49], [7.723, 8.485, 18.379], [2.229, 1.41, 17.531], [6.149, 8.656, 14.672], [7.461, 7.205, 22.01], [3.96, 5.832, 23.482], [2.558, 4.195, 18.135], [3.901, 2.765, 17.805], [2.212, 9.789, 23.115], [3.963, 8.64, 23.542], [9.21, 0.541, 21.531], [7.167, 2.991, 18.193], [7.518, 1.946, 19.824], [7.813, 9.682, 19.845], [4.284, 0.196, 14.229], [7.536, 6.993, 19.917], [8.972, 0.2, 16.206], [3.962, 0.582, 23.485], [2.212, 8.322, 21.723], [9.572, 9.81, 17.918], [5.713, 5.798, 21.529], [1.998, 5.708, 19.352], [3.962, 1.957, 22.015], [9.212, 3.067, 21.726], [5.712, 4.541, 23.111], [7.459, 3.391, 23.54], [3.961, 7.208, 22.012], [5.736, 0.101, 15.826], [7.461, 8.639, 23.537], [4.18, 4.479, 14.644], [3.746, 1.893, 19.696], [0.463, 3.388, 23.54], [0.101, 1.155, 15.567], [5.713, 9.79, 23.114], [9.214, 8.318, 21.722], [0.459, 5.83, 23.49], [9.033, 0.644, 19.418], [2.31, 6.963, 17.625], [9.216, 5.791, 21.53], [2.206, 0.705, 19.453], [2.206, 5.796, 21.532], [3.963, 3.391, 23.54], [0.503, 6.94, 19.911], [3.844, 8.273, 18.14], [0.462, 7.202, 22.016], [3.322, 3.1, 15.755], [5.908, 5.894, 19.221], [7.089, 9.817, 17.004], [0.463, 8.638, 23.542], [7.462, 5.832, 23.482], [8.142, 4.15, 16.44], [2.212, 4.54, 23.114], [7.461, 1.954, 22.016], [0.192, 4.572, 18.836], [3.893, 6.555, 19.659], [0.462, 1.953, 22.014], [5.712, 3.074, 21.72], [8.886, 8.86, 15.132], [7.676, 4.61, 19.209], [0.397, 1.498, 19.827], [5.715, 0.548, 21.533], [9.212, 4.539, 23.114], [0.46, 0.579, 23.486], [6.338, 6.04, 17.153], [4.135, 1.286, 12.277], [4.13, 9.617, 16.691], [7.802, 0.503, 13.259], [6.091, 4.387, 15.075], [3.942, 7.894, 13.699], [5.322, 3.986, 18.562], [7.217, 9.626, 9.273], [2.797, 9.377, 19.258], [9.688, 6.959, 16.042], [2.149, 0.165, 15.467], [1.961, 8.254, 15.349], [7.794, 6.502, 14.937], [0.525, 3.406, 16.91], [5.587, 3.526, 11.065], [7.46, 0.955, 15.009], [7.272, 2.824, 15.121]]}, "run_times": ["melt and quench of 2 cells with the learned potential PET-MAD, 64 runs (160 atoms): 3,018 to 5,734 s each on 4 vCPUs (AMD EPYC, Intel Xeon).", "r²SCAN relaxation, 128 runs (160 atoms): 147 to 932 s each on 16 vCPUs (AMD EPYC, Intel Xeon).", "HSE06 single point, 4 runs (160 atoms): 391 to 880 s each on 16 vCPUs (AMD EPYC, Intel Xeon)."]}